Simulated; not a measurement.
{"formula": "PbIr4S8", "space_group": "C2", "property": "Mössbauer parameters", "of": {"nucleus": "193Ir"}, "method": {"name": "r²SCAN", "program": "dft", "known_error": "These runs use's own PAW data, which differ from the ground state's."}, "notes": ["Spin–orbit coupling is left out, which can move the gradients at and beside Pb and Ir. In our tests it moved some heavy elements' by next to nothing, and Bi's in Bi₂Se₃ by over half.", "The remaining notes are on the crystal's structure and ground state.", "The crystal's structure is within 0.1 Å of space group C2/m.", "Without spin–orbit coupling, the gap in r²SCAN of a compound of Pb, Bi or Po can be far wider than the real one, as it is in PbTe and Bi₂Te₃."], "structure": {"cell": {"a": 15.302, "b": 3.587, "c": 10.597, "beta": 125.75}, "sites": [["Pb", "2a", 0, 0, 0], ["Ir", "4c", 0.1318, 0.5135, 0.4603], ["Ir", "4c", 0.1554, 0.0137, 0.8226], ["S", "4c", 0.0394, 0.5136, 0.7753], ["S", "4c", 0.0961, 0.0135, 0.5658], ["S", "4c", 0.1747, 0.0135, 0.3543], ["S", "4c", 0.2193, 0.0137, 0.0884]], "relaxed_in": "r²SCAN", "starting_structure": "a guess, made by putting other elements into another crystal's structure, and relaxing or resizing it with learned potentials"}, "values": {"sites": {"Ir1": {"isomer_shift_mm_per_s": -0.44, "quadrupole_splitting_mm_per_s": -0.84, "Vzz_1e21_V_per_m2": -5.41, "asymmetry": 0.24, "Vzz_axis": "along b"}, "Ir2": {"isomer_shift_mm_per_s": -0.45, "quadrupole_splitting_mm_per_s": 1.49, "Vzz_1e21_V_per_m2": 9.52, "asymmetry": 0.28, "Vzz_axis": "along a"}}, "mean_isomer_shift_mm_per_s": -0.45}, "ground_state": {"method": "r²SCAN", "program": "dft", "energy_above_hull_meV_per_atom": 0, "magnetic_order": "none"}, "notes_on_the_results": {"notes": ["The parameters are for atoms at rest. Velocities are for the γ ray of 73 keV. The splitting has the sign of eQVzz, for the ground level's tabulated quadrupole moment Q of +751 mb (Stone, IAEA, INDC(NDS)-0833, 2021). A site's number counts its element's sites in the structure's order.", "By Löwdin's projections in the DFT code, Ir1's d orbitals hold 7.81 electrons, and dxy + dx²−y² − (dxz + dyz)/2 − dz² is +0.04, with z along the axis of Vzz; Ir2's d orbitals hold 7.83 electrons, and dxy + dx²−y² − (dxz + dyz)/2 − dz² is −0.05, with z along the axis of Vzz. These counts move charge from anions to cations, so they compare only between sites with like neighbours, and to about 0.03 electron. A positive imbalance makes Vzz more positive, but uneven p orbitals, which aren't counted, often outweigh it.", "The isomer shift is against Ir metal, from the density at the nucleus by a straight line that is fitted to the measured shifts of 7 sites. So few sites make the known error itself unsure, and five of them are complex ions, which we calculated in salts of our own choice.", "The remaining notes are on the crystal's structure and ground state.", "Spin–orbit coupling takes the ground state's density of states at the Fermi level from 0.00 to 0.11 per eV per atom."]}, "run_times": {"this_property": ["r²SCAN single point with electric field gradients (13 atoms, 400 k-points): 2.6 min on 4 vCPUs (Intel Xeon).", "r²SCAN single point (13 atoms, 400 k-points): 28 s on 16 vCPUs (Intel Xeon).", "Together these used 18 vCPU-minutes."]}}